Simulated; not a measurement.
{"formula": "Li4NiPtO6", "space_group": "C2", "property": "refractive index and optical absorption", "method": {"name": "r²SCAN+U by independent particles, moved to HSE06's gap, without excitons, local fields, phonons or spin–orbit coupling", "program": "dft"}, "notes": ["If p, d or f levels of Pt form a band edge, spin–orbit coupling mixes them, which can brighten a weak or forbidden transition, though not one that parity forbids, and can shrink the spread between polarisations.", "The onsets share the error of HSE06's gap. In our tests on eight compounds of Cr, Fe, Co or Ni without moments, HSE06's gap was always wider than the measured one, by 0.5 to 2.3 eV, about as much as it lay above plain r²SCAN's.", "Coordinates of k are in the reciprocal axes of the conventional cell.", "The remaining notes are on the crystal's structure and ground state.", "In a compound of low-spin Fe, Co or Ni without moments, the gap in r²SCAN+U can be too wide as well as too narrow."], "caution": "Some of these results are doubtful; see the notes after them.", "structure": {"cell": {"a": 5.012, "b": 8.697, "c": 4.994, "beta": 109.46}, "sites": [["Li", "2a", 0, 0, 0], ["Li", "2a", 0, 0.3281, 0], ["Li", "2a", 0, 0.6487, 0], ["Li", "2b", 0, 0.1609, 0.5], ["Ni", "2b", 0, 0.4935, 0.5], ["Pt", "2b", 0, 0.8268, 0.5], ["O", "4c", 0.2255, 0.6512, 0.7294], ["O", "4c", 0.237, 0.4898, 0.2749], ["O", "4c", 0.2631, 0.8404, 0.2716]], "relaxed_in": "r²SCAN+U (U = 2.4 eV on Ni)", "starting_structure": "a calculated one from the Open Quantum Materials Database"}, "values": {"refractive_index_at_long_wavelengths": 2.49, "electronic_permittivity": 6.18, "refractive_index_at_589_nm": 2.82, "refractive_index_at_589_nm_by_polarisation": {"perpendicular to the ab plane": 2.54, "along b": 2.92, "along a": 2.97}, "birefringence_at_long_wavelengths": 0.281, "birefringence_at_589_nm": 0.425, "abbe_number": null, "onset_of_direct_absorption_at_1_per_μm_eV": 2.46, "onset_above_band_gap_eV": 0.26, "onset_of_direct_absorption_at_10_per_μm_eV": 2.56, "direct_absorption_at_589_nm_per_μm": 0, "efficiency_of_an_ideal_solar_cell_0.5_μm_thick_by_direct_absorption_percent": 11.4}, "ground_state": {"method": "r²SCAN+U", "program": "dft", "energy_above_hull_meV_per_atom": 0, "magnetic_order": "none"}, "notes_on_the_results": {"notes": ["The shift to HSE06's gap, of 1.16 eV, is probably set by d or f levels. It would then be false for the other transitions, and this spectrum far from the real one.", "Every transition is moved up by 1.16 eV, which makes the least direct gap 2.45 eV, as in HSE06. The band gap in HSE06 is 2.20 eV, and without phonons nothing is absorbed between the two.", "The transition across r²SCAN+U's least direct gap, at the zone-boundary point k = (0, 1, 0.5), is weak: its Kane energy 2|p|²/m is 0.09 eV, as a mean over polarisations. The first transition at that point whose mean Kane energy is 1 eV or more lies 2.18 eV higher.", "Some polarisation reaches 1 per μm at 2.45 eV, and at 2.54 eV all of them do, a spread of 0.09 eV. The first polarisation lies at 50° from a and the last at 22° from c, 81° apart.", "Up to 9 eV, the mean ε₂, smoothed by 0.1 eV, has peaks of 7.5 at 2.9 eV, 7.0 at 4.7 eV, 9.3 at 6.5 eV and 1.9 at 8.5 eV.", "The mean index rises by 0.6286 from 656 to 486 nm, for an Abbe number of 2.9, which doesn't count, since the crystal absorbs at or near those wavelengths.", "Sunlight (AM1.5G) offers 10.6 mA/cm² above the band gap of 2.20 eV, of which a film 500 nm thick on a mirror, with no reflection at its front, absorbs 6.6 by direct transitions. With only the radiative loss of a perfect absorber with that gap, a film's efficiency would be 11.4%.", "Spin–orbit coupling, which is left out, narrows the band gap by 0.09 eV, and may move the onsets by as much.", "If this gap lies between the filled and the empty d levels of Ni, HSE06 may overstate it, since in pyrite it sets such levels over 1 eV farther apart than GW does (Zhang and Jiang, 2021, Front. Chem. 9, 747972). The onsets would then be too high, and the index too low."], "on_the_method": {"known_error": "In our test on pyrite, in which so large a shift was set by d levels, this method put the edge of absorption over 1 eV too high."}}, "run_times": {"this_property": ["HSE06 single point with band energies (12 atoms, 135 k-points, bands at 8 k-points): 22 s on 16 vCPUs (Intel Xeon).", "r²SCAN+U single point with independent-particle optics (12 atoms, 448 k-points, 80 bands, k·p interpolation between the k-points): 2.3 min on 4 vCPUs (Intel Xeon).", "r²SCAN+U single point with independent-particle optics (12 atoms, 448 k-points, 1 k-point for the optics, 25 empty bands): 1.8 min on 4 vCPUs (Intel Xeon).", "Together these used 22 vCPU-minutes."]}}